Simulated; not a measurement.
{"formula": "IrSi3", "space_group": "P6_3mc", "property": "sound speeds, the Debye temperature, and rough estimates of the thermal conductivity", "method": {"name": "Christoffel's equation for sound, starting from the crystal as relaxed in revPBE", "program": "dft", "in_general": "The elastic constants, from strained cells in the ground state's own method, give the speeds and the Debye temperature. Cahill's model gives the conductivity of a glass, and Slack's formula a rough one for the crystal, with no scattering calculated and the anharmonicity guessed from Poisson's ratio. In our test on 51 measured crystals, with r²SCAN's elastic constants, Slack's was typically off by a factor of 2.6, either way. The ground state's own program gives the stresses. Our own scripts fit the elastic constants to them, and apply the published formulas."}, "caution": "Some of these results are doubtful; see the notes after them.", "values": {"longitudinal_sound_speed_of_a_polycrystal_in_km/s": null, "shear_sound_speed_of_a_polycrystal_in_km/s": null, "Debye_mean_of_the_sound_speeds_in_km/s": null, "highest_sound_speed_in_any_direction_in_km/s": null, "lowest_sound_speed_in_any_direction_in_km/s": null, "acoustic_impedance_of_a_polycrystal_in_MRayl": null, "Debye_temperature_from_the_elastic_constants_in_K": null, "least_lattice_thermal_conductivity_at_300_K_by_Cahill's_model_in_W/(m_K)": null, "lattice_thermal_conductivity_at_300_K_by_Slack's_formula_in_W/(m_K)": null}, "structure": {"cell": {"a": 4.795, "c": 6.446}, "sites": [["Ir", "2b", "1/3", "2/3", 0], ["Si", "6c", 0.167, 0.833, 0.325]], "relaxed_in": "revPBE", "starting_structure": "a calculated one from the Materials Project"}, "notes_on_the_results": {"notes": ["Sound, from the elastic constants by the DFT code's revPBE: there are no speeds to give.", "Stiffness: a strain of about 2% moves atoms by up to 0.42 Å, too far for the stresses to be taken as linear in it, so there are no reliable elastic constants. The crystal is very soft along that motion, or unstable. Atoms of the site Si move furthest, one of them roughly along [011], under the strain ε₁ = −0.5%, ε₂ = −1.5%, ε₄ = −1.5%, ε₅ = +2.6%, ε₆ = −1.7% (x along a and y in the plane of a and b).", "A linear fit to the stresses all the same gives, in GPa, C₁₁ = 22.4, C₁₂ = 299, C₁₃ = 62.0, C₃₃ = 160, C₄₄ = 0.5 (atoms relaxed under strains of about 2%, x along a and y in the plane of a and b). By those the crystal would be mechanically unstable. These numbers may be far off, and don't count as results."]}, "run_times": {"this_calculation": ["revPBE relaxation in a fixed cell for the elastic constants, 4 runs (8 atoms, 2,156 k-points): from 11 s (5 steps) to 7.3 min (20 steps) on 16 vCPUs, summing to 13 min."]}}